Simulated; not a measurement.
{"formula": "K2TiSi6O15", "space_group": "P-1", "property": "Seebeck coefficient against doping and temperature", "of": {"carriers": "holes"}, "method": {"name": "Boltzmann equation at a constant relaxation time, on HSE06's bands with spin–orbit coupling, as our own script fitted them to its levels and r²SCAN's", "program": "The DFT code and BoltzTraP2 26.3.1", "known_error": "In our only tests with gaps over 1 eV in r²SCAN, on three oxides and TiCoSb, whose gaps reach 2.2 eV, it fell short of all 14 measured coefficients, typically by a third."}, "notes": ["BoltzTraP2 interpolated the bands from 76 k-points that symmetry leaves distinct, and misses further points near the edges by about 1 meV.", "Each mass is that of one parabolic band with as many holes and the same conductivity or Seebeck coefficient.", "The values without an axis are for grains of all orientations side by side. In so low a symmetry the axes are the conductivity's principal ones, which are found anew at each doping and temperature.", "While one sign of carrier conducts, the coefficient depends on how the relaxation time changes with energy, and not on its length. The second set of values has scattering in proportion to the density of states, which in doped crystals missed measurements by more, nearly always falling short, and sometimes had the wrong sign.", "The highest power factor is sought among the dopings of 10¹⁷ to 10²¹ per cm³ that give the coefficient the carriers' own sign, and leave the Fermi level within 0.5 eV of the gap.", "Doping only moves the Fermi level in the static crystal's bands, which is crude at 10²¹ per cm³. Phonon drag and polarons are left out, and whether the crystal can be so doped or so heated isn't calculated.", "The remaining notes are on the crystal's structure and ground state.", "In a wide-gap oxide of Ti, V, Nb, Ta, Mo or W, the gap in r²SCAN is typically 0 to 15% below the measured edge of absorption, by our tests."], "structure": {"cell": {"a": 6.917, "b": 7.28, "c": 7.494, "alpha": 99.28, "beta": 105.72, "gamma": 112.92}, "sites": [["K", "2i", 0.288, 0.7152, 0.8166], ["Ti", "1a", 0, 0, 0], ["Si", "2i", 0.1482, 0.8334, 0.3711], ["Si", "2i", 0.3049, 0.1899, 0.7444], ["Si", "2i", 0.3128, 0.495, 0.3124], ["O", "1h", 0.5, 0.5, 0.5], ["O", "2i", 0.116, 0.2613, 0.6453], ["O", "2i", 0.1152, 0.2685, 0.1906], ["O", "2i", 0.1724, 0.9116, 0.1888], ["O", "2i", 0.2053, 0.6394, 0.3917], ["O", "2i", 0.2644, 0.105, 0.9211], ["O", "2i", 0.3036, 0.0124, 0.5803], ["O", "2i", 0.448, 0.6067, 0.1798]], "relaxed_in": "r²SCAN", "starting_structure": "a measured one from the Crystallography Open Database"}, "values": {"net_doping_per_cm3": [1e+18, 1e+19, 1e+20, 1e+21], "seebeck_coefficient_microvolt_per_K": {"300 K": [711, 513, 315, 121], "600 K": [754, 555, 356, 153], "900 K": [774, 575, 376, 173]}, "seebeck_coefficient_with_scattering_by_density_of_states_microvolt_per_K": {"300 K": [678, 480, 285, 107], "600 K": [751, 553, 355, 162], "900 K": [780, 582, 384, 185]}, "seebeck_coefficient_by_axis_microvolt_per_K": {"best conducting": {"300 K": [718, 520, 322, 128], "600 K": [758, 559, 360, 156], "900 K": [772, 573, 374, 169]}, "second": {"300 K": [698, 499, 301, 104], "600 K": [739, 541, 342, 138], "900 K": [765, 566, 368, 167]}, "third": {"300 K": [721, 522, 326, 144], "600 K": [786, 588, 389, 191], "900 K": [835, 637, 439, 240]}}, "conductivity_over_relaxation_time_1e18_per_ohm_m_s": {"300 K": [0.0059, 0.059, 0.58, 5.3], "600 K": [0.0045, 0.045, 0.45, 4.1], "900 K": [0.0036, 0.036, 0.36, 3.3]}, "conductivity_over_relaxation_time_by_axis_1e18_per_ohm_m_s": {"best conducting": {"300 K": [0.011, 0.11, 1.1, 10], "600 K": [0.0089, 0.089, 0.88, 8.1], "900 K": [0.0072, 0.071, 0.71, 6.5]}, "second": {"300 K": [0.0059, 0.059, 0.58, 4.9], "600 K": [0.0041, 0.041, 0.4, 3.4], "900 K": [0.0031, 0.031, 0.3, 2.7]}, "third": {"300 K": [0.00073, 0.0073, 0.073, 0.69], "600 K": [0.00067, 0.0067, 0.066, 0.64], "900 K": [0.00066, 0.0066, 0.066, 0.65]}}, "fermi_level_below_the_valence_band_top_eV": {"300 K": [-0.16, -0.1, -0.03, 0.04], "600 K": [-0.36, -0.24, -0.12, 0.02], "900 K": [-0.58, -0.4, -0.22, -0.02]}, "conductivity_mass_in_electron_masses": {"300 K": [4.8, 4.8, 4.9, 5.4], "600 K": [6.2, 6.2, 6.3, 6.9], "900 K": [7.8, 7.8, 7.8, 8.7]}, "seebeck_mass_in_electron_masses": {"300 K": [5.4, 5.4, 5.3, 4.6], "600 K": [3.7, 3.7, 3.7, 3.1], "900 K": [2.9, 2.9, 2.9, 2.5]}, "highest_power_factor_over_relaxation_time_1e10_W_per_m_K2_s": {"300 K": 8.9, "600 K": 10, "900 K": 10}, "doping_at_that_power_factor_per_cm3": {"300 K": 5e+20, "600 K": 6e+20, "900 K": 8e+20}, "seebeck_coefficient_at_that_power_factor_microvolt_per_K": {"300 K": 178, "600 K": 195, "900 K": 198}, "gap_of_these_bands_eV": 5.27}, "ground_state": {"method": "r²SCAN", "program": "dft", "energy_above_hull_meV_per_atom": 0, "magnetic_order": "none"}, "notes_on_the_results": {"notes": ["The bands are r²SCAN's, corrected by a fit to HSE06's own levels at 40 k-points. Near the edges the fit misses a point that is left out of it by about 1 meV, on average.", "The bands have a gap of 5.27 eV, against a gap of 3.90 eV in r²SCAN with spin–orbit coupling.", "Within 0.3 eV of their top, the valence bands have maxima at the zone-boundary point k = (−0.5, 0.5, 0.5) (one valley) and at a point near k = (−0.35, 0.2, 0.28) (2 valleys, 0.29 eV lower). Here k is in the reciprocal axes of the conventional cell. Valleys with a barrier of under 15 meV between them count as one."]}, "run_times": {"this_property": ["r²SCAN+SOC single point with band energies, 3 runs (24 atoms, 36 k-points): from 27 s (bands at 10 k-points) to 68 s (bands at 76 k-points) on 16 vCPUs (Intel Xeon), summing to 2.2 min.", "Gaussian-process model of a hybrid's correction to the bands, 3 runs: 1 to 2 s each on 4 vCPUs (AMD EPYC), summing to 4 s.", "HSE06+SOC single point with band energies, 3 runs (24 atoms, 18 k-points, light settings): from 83 s (bands at 9 k-points) to 2.1 min (bands at 12 k-points) on 32 vCPUs (Intel Xeon), summing to 4.9 min.", "BoltzTraP2, band interpolation and Boltzmann transport (24 atoms, 13 bands, 76 irreducible k-points): 4 s on 4 vCPUs (AMD EPYC).", "BoltzTraP2, band interpolation and search for valleys (24 atoms, 13 bands, 76 irreducible k-points): 2 s on 4 vCPUs (AMD EPYC).", "Together these used 3.2 vCPU-hours."]}}